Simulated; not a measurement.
{"formula": "Sc3PtSi3", "space_group": "Pnma", "property": "surface energy and work function", "of": {"face": "(1 0 1)", "termination": "Pt, with Si at 0.20 Å and Sc at 0.29 Å beneath it as cut"}, "method": {"name": "r²SCAN on a slab", "program": "dft", "known_error": "In our r²SCAN tests, work functions were 0.2 eV too low on average and up to 0.7 (37 faces of 16 crystals), and five elements' mean surface energies within 21% of measurement; compounds' are untested."}, "notes": ["The slab was started in the crystal's magnetic order, and no other was tried at the face.", "The surface stress is rough: in our test on one face of a metal, it went from 0.8 to 1.9 N/m with the mesh and the thickness.", "The cut breaks 16.0 Sc–Pt (3.04 to 3.09 Å), 16.0 Sc–Si (2.71 to 2.92 Å), 12.8 Sc–Sc (3.27 to 3.56 Å), 3.2 Pt–Si (2.57 Å) and 3.2 Si–Si (2.37 Å) bonds per nm², for the two new faces together.", "The slab is bare and stoichiometric. A learned potential (PET-OMat) chose its cut and starting positions, from which r²SCAN relaxed it. A reconstruction may have been missed, and no other thickness was tried.", "The values leave out spin–orbit coupling."], "caution": "The crystal's structure or ground state is in some doubt; see the notes after the results.", "values": {"surface_energy_J_per_m2": 1.46, "work_function_eV": 3.64, "tensile_surface_stress_averaged_over_directions_N_per_m": 0.9, "outer_atoms_move_out_from_slab_middle_A": {"Pt": -0.62}}, "structure": {"cell": {"a": 11.692, "b": 4.034, "c": 10.21}, "sites": [["Sc", "4c", 0.0213, 0.25, 0.1238], ["Sc", "4c", 0.0992, 0.25, 0.4198], ["Sc", "4c", 0.3009, 0.25, 0.1581], ["Pt", "4c", 0.1787, 0.25, 0.8864], ["Si", "4c", 0.0428, 0.25, 0.6892], ["Si", "4c", 0.3246, 0.25, 0.5162], ["Si", "4c", 0.3441, 0.25, 0.7468]], "relaxed_in": "r²SCAN", "starting_structure": "a calculated one from the Materials Project", "slab": {"atoms": 56, "thickness_A": 15.4, "surface_cell": {"a": 4.03, "b": 15.52, "gamma": 90.0}}}, "ground_state": {"method": "r²SCAN", "program": "dft", "energy_above_hull_meV_per_atom": 0, "magnetic_order": "none"}, "notes_on_the_results": {"notes": ["The remaining notes are on the crystal's structure and ground state.", "Learned potentials relaxed some other structures of this formula and put them higher, and DFT didn't calculate them, so one may still be lower."]}, "run_times": {"this_property": ["The learned potential PET-OMat, first guess at the structure, which DFT may not use (28 atoms): 14 s on 4 vCPUs (AMD EPYC).", "The learned potential PET-OMat, screening and relaxations of candidate slabs, 4 runs: from 43 s (at most 96 atoms, 1 face) to 3.6 min (at most 155 atoms, 4 faces) on 16 vCPUs (AMD EPYC), summing to 8.6 min.", "r²SCAN relaxation in a fixed cell, 4 runs (spin-polarised, cell with vacuum): from 2.0 min (28 atoms, 36 k-points, 5 steps) to 4.0 min (56 atoms, 36 k-points, 5 steps) on 16 vCPUs (AMD EPYC), summing to 12 min.", "r²SCAN single point, 10 runs: from 41 s (28 atoms, 84 k-points, cell with vacuum) to 4.7 min (28 atoms, 504 k-points, spin-polarised) on 16 vCPUs, summing to 33 min.", "Together these used 14 vCPU-hours.", "These runs were for 3 cuts of its faces together."]}}